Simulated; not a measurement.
{"formula": "K3Tl3CaI8", "space_group": "R-3m", "property": "electric field gradients and quadrupole couplings", "method": {"name": "r²SCAN+rVV10", "program": "dft", "known_error": "In our tests on 74 crystals, 83 quadrupole couplings of various elements lay typically 10% from the measured ones, and within 25% four times in five, though small ones can be far off."}, "notes": ["The gradients are for atoms at rest. Vzz is the tensor's principal value of largest size. A coupling is the size of eQVzz/h, for the isotope's tabulated quadrupole moment Q (Stone, IAEA, INDC(NDS)-0833, 2021). A site's number counts its element's sites in the structure's order.", "Spin–orbit coupling is left out, which can move the gradients at and beside Tl and I. In our tests it moved some heavy elements' by next to nothing, and Bi's in Bi₂Se₃ by over half.", "We haven't compared a gradient at Tl with measurement, so the known error doesn't cover it.", "The remaining notes are on the crystal's structure and ground state.", "Without spin–orbit coupling, the gap in r²SCAN+rVV10 of a halide of Tl or Pb is typically about 10% too narrow.", "With spin–orbit coupling a gap in r²SCAN+rVV10 is usually too narrow, so it needn't be nearer the real one than the gap without."], "values": {"sites": {"K": {"Vzz_1e21_V_per_m2": 0.5, "asymmetry": 0.51, "isotope": "39K", "quadrupole_coupling_size_MHz": 0.731, "highest_NQR_line_MHz": 0.381}, "Tl": {"Vzz_1e21_V_per_m2": 3.17, "asymmetry": 0.69}, "Ca": {"Vzz_1e21_V_per_m2": -0.036, "asymmetry": 0.0, "isotope": "43Ca", "quadrupole_coupling_size_MHz": 0.036, "highest_NQR_line_MHz": 0.008}, "I1": {"Vzz_1e21_V_per_m2": 0.46, "asymmetry": 0.0, "Vzz_axis": "along c", "isotope": "127I", "quadrupole_coupling_size_MHz": 7.61, "highest_NQR_line_MHz": 2.28}, "I2": {"Vzz_1e21_V_per_m2": 1.49, "asymmetry": 0.06, "Vzz_axis": "at 30° to its shortest bond (to Ca)", "isotope": "127I", "quadrupole_coupling_size_MHz": 24.8, "highest_NQR_line_MHz": 7.42}}}, "structure": {"cell": {"a": 9.828, "c": 24.058}, "sites": [["K", "9d", 0.5, 0, 0.5], ["Tl", "9e", 0.5, 0, 0], ["Ca", "3b", 0, 0, 0.5], ["I", "6c", 0, 0, 0.2493], ["I", "18h", 0.1517, 0.8483, 0.5758]], "relaxed_in": "r²SCAN+rVV10", "starting_structure": "a calculated one from the Alexandria database"}, "ground_state": {"method": "r²SCAN+rVV10", "program": "dft", "energy_above_hull_meV_per_atom": 27, "magnetic_order": "none"}, "notes_on_the_results": {"notes": ["By Löwdin's projections, I1's p orbital along the axis of Vzz holds 1.83 electrons, and the two across it 1.83 each on average; I2's p orbital along the axis of Vzz holds 1.83 electrons, and the two across it 1.83 each on average. These counts move charge from anions to cations, so they compare only between sites with like neighbours, and to about 0.03 electron. In our tests an imbalance of under 0.2 electron followed the gradient poorly."]}, "run_times": {"this_property": ["r²SCAN+rVV10 single point with electric field gradients (15 atoms, 4×4×4 k-mesh): 60 s on 4 vCPUs (Intel Xeon).", "r²SCAN+rVV10 single point (15 atoms, 4×4×4 k-mesh): 94 s on 4 vCPUs (Intel Xeon).", "Together these used 10 vCPU-minutes."]}}